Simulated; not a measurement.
{"series": "Defects between the atoms in cubic BN, at a charge of +2, as scatterers of heat", "what_changes": "the guest", "about": "These values are gathered from the members' own records, and the series may have further members that aren't given here. A pair of members is compared in the methods that have both. The methods disagree on it if two put it in opposite orders, each by more than any stated margin, and it's otherwise too close to tell if one is within that margin. Signs are counted likewise. A percentage is null where the mean size is within the margin. Agreement between methods doesn't show that they're right.", "quantities": [{"quantity": "the thermal resistivity that 1e20 defects per cm³ add at 300 K, in m K/kW", "methods_and_checks": ["Each value is from VASP's force constants in that method, our T-matrix for one defect, and phono3py's Boltzmann equation, with our own sum over the three lowest branches. HSE06 and PBEsol take part of their force constants from r²SCAN, so the three aren't independent. Scattering by free carriers is left out, and for dopants that give them the measured added resistivity is typically four times r²SCAN's. For other impurities r²SCAN's is typically off by a factor of 1.6, either way. Both missed our pass mark of 1.5. Defects nearly always lower the conductivity, so the tally of signs says little here."], "members": [{"member": "Mg", "r²SCAN": 2.5, "HSE06": 2.2, "PBEsol": 2.4}, {"member": "Si", "note": "It's rough in HSE06 and PBEsol, for a reason that its own record gives.", "r²SCAN": 3.92, "HSE06": 3.96, "PBEsol": 3.94}, {"member": "Fe", "note": "It's rough in every method, for a reason that its own record gives.", "r²SCAN": 4.22, "HSE06": 4.04, "PBEsol": 5.08}, {"member": "Ni", "note": "It's rough in r²SCAN and PBEsol, for a reason that its own record gives.", "r²SCAN": 3.22, "HSE06": 2.78, "PBEsol": 3.04}, {"member": "Zn", "r²SCAN": 2.98, "HSE06": 2.71, "PBEsol": 2.74}], "agreement": {"all methods": {"on_each_member's_sign": {"agree": 5, "disagree": 0}, "on_each_pair's_order": {"agree": 10, "disagree": 0}}, "HSE06 against r²SCAN": {"on_each_member's_sign": {"agree": 5, "disagree": 0}, "on_each_pair's_order": {"agree": 10, "disagree": 0}, "mean_difference": -0.23, "mean_absolute_difference_as_percent_of_the_mean_size": 7.3, "mean_absolute_difference_in_changes_between_members_as_percent_of_their_mean_size": 24.7}, "PBEsol against r²SCAN": {"on_each_member's_sign": {"agree": 5, "disagree": 0}, "on_each_pair's_order": {"agree": 10, "disagree": 0}, "mean_difference": 0.072, "mean_absolute_difference_as_percent_of_the_mean_size": 8.3, "mean_absolute_difference_in_changes_between_members_as_percent_of_their_mean_size": 54.8}}}, {"quantity": "the fall in the conductivity, as a mean over directions, at 300 K with 1e20 defects per cm³, in per cent", "methods_and_checks": ["Each value is from VASP's force constants in that method, our T-matrix for one defect, and phono3py's Boltzmann equation, with our own sum over the three lowest branches. HSE06 and PBEsol take part of their force constants from r²SCAN, so the three aren't independent. Scattering by free carriers is left out, and for dopants that give them the measured added resistivity is typically four times r²SCAN's. For other impurities r²SCAN's is typically off by a factor of 1.6, either way. Both missed our pass mark of 1.5. Defects nearly always lower the conductivity, so the tally of signs says little here."], "members": [{"member": "Mg", "r²SCAN": 66.4, "HSE06": 65.9, "PBEsol": 66.9}, {"member": "Si", "note": "It's rough in HSE06 and PBEsol, for a reason that its own record gives.", "r²SCAN": 75.6, "HSE06": 77.7, "PBEsol": 76.9}, {"member": "Fe", "note": "It's rough in every method, for a reason that its own record gives.", "r²SCAN": 76.9, "HSE06": 78.0, "PBEsol": 81.1}, {"member": "Ni", "note": "It's rough in r²SCAN and PBEsol, for a reason that its own record gives.", "r²SCAN": 71.7, "HSE06": 71.0, "PBEsol": 72.0}, {"member": "Zn", "r²SCAN": 70.1, "HSE06": 70.5, "PBEsol": 69.8}], "agreement": {"margin": 1.0, "all methods": {"on_each_member's_sign": {"agree": 5, "disagree": 0}, "on_each_pair's_order": {"agree": 8, "disagree": 0, "too_close_to_tell": 2}}, "HSE06 against r²SCAN": {"on_each_member's_sign": {"agree": 5, "disagree": 0}, "on_each_pair's_order": {"agree": 8, "disagree": 0, "too_close_to_tell": 2}, "mean_difference": 0.48, "mean_absolute_difference_as_percent_of_the_mean_size": 1.3, "mean_absolute_difference_in_changes_between_members_as_percent_of_their_mean_size": 27.2}, "PBEsol against r²SCAN": {"on_each_member's_sign": {"agree": 5, "disagree": 0}, "on_each_pair's_order": {"agree": 10, "disagree": 0}, "mean_difference": 1.2, "mean_absolute_difference_as_percent_of_the_mean_size": 1.8, "mean_absolute_difference_in_changes_between_members_as_percent_of_their_mean_size": 37.7}}}]}